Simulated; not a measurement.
{"formula": "CaBi2HfO6", "space_group": "R3", "property": "point defect", "of": {"defect": "La on Ca's site"}, "method": {"name": "r²SCAN supercell at one k-point, searched from several starting structures in PBEsol, corrected for its size, and set against HSE06's band edges", "program": "VASP 6.6.1, with our DFT code for the band edges and the permittivity, and pydefect 0.10.1 for the correction"}, "notes": ["Charges from +1 to −1 were calculated, in a supercell of 60 atoms whose images lie 10.3 Å apart. There, at one mean-value k-point, away from Γ, VASP relaxed eleven defect structures with PBEsol, and then, with r²SCAN, the best at each charge that the defect held. A relaxation stops, often at its first step in the second functional, once it is predicted to gain under 4 meV more in the first or 8 meV in the second, and that gain is counted. One that runs out of steps may have up to 50 meV left. The size correction (after Kumagai and Oba) uses a static permittivity of 24 to 36 by axis.", "Where La has a partly filled d or f shell, its levels are less sure, since r²SCAN misplaces such a shell.", "This La has its usual valence at a charge of +1, so at −1 the last electrons may be trapped on the host's atoms beside it. Only the nearest neighbours are listed, so longer bonds may be left out. In such a compound of Bi, HSE06's gap may be too wide as well as too narrow, and the levels' depths err with it. The edges' error also passes into the formation energies of charged states, and of those with a shallow or localised carrier.", "The remaining notes are on the crystal's structure and ground state.", "With spin–orbit coupling a gap in r²SCAN is usually too narrow, so it needn't be nearer the real one than the gap without."], "caution": "Some of these results are doubtful; see the notes after them.", "values": {"host_band_gap_eV": 4.29, "stable_charges": [1, -1], "transition_levels": [{"charges": "+1/-1", "above_valence_band_eV": 3.12, "below_conduction_band_eV": 1.17}], "formation_energy_with_fermi_level_at_valence_band_top_eV": {"+1": -1.61, "0": 1.65, "-1": 4.62}, "formation_energy_with_fermi_level_in_mid_gap_eV": 0.53, "growth_for_these_energies": {"favours_the_defect": "most", "chemical_potentials_from_elements_at_0_K_eV": {"La": -6.45, "Ca": -4.62}, "in_equilibrium_with": ["the phases into which the crystal would decompose, in its place", "elemental Bi", "solid Bi₂O₃ from the Materials Project", "solid CaHfO₃ from the Materials Project", "solid La₂Hf₂O₇ from the Materials Project"]}, "capture_of_a_carrier": {"charge_before": -1, "captures": "hole", "zero_phonon_line_eV": 2.97, "relaxation_energy_eV": 0.88, "mean_phonon_energy_meV": 43, "huang_rhys_factor": 20.7, "classical_barrier_to_nonradiative_capture_eV": 1.25, "emission_peak_if_radiative_eV": 2.09, "emission_width_at_300_K_eV": 0.55}}, "structure": {"cell": {"a": 5.913, "c": 14.847}, "sites": [["Ca", "3a", 0, 0, 0], ["Bi", "3a", 0, 0, 0.2172], ["Bi", "3a", 0, 0, 0.7148], ["Hf", "3a", 0, 0, 0.5053], ["O", "9b", 0.0123, 0.4195, 0.78], ["O", "9b", 0.0284, 0.7519, 0.6079]], "relaxed_in": "r²SCAN", "starting_structure": "a calculated one from the Alexandria database"}, "ground_state": {"method": "r²SCAN", "program": "our DFT code", "energy_above_hull_meV_per_atom": 54, "magnetic_order": "none"}, "notes_on_the_results": {"notes": ["Aligned by the mean electrostatic potential, HSE06's valence-band top lies 0.50 eV below r²SCAN's, and its conduction-band bottom 0.19 eV above r²SCAN's, whose gap is 3.59 eV with the supercell's settings. These values leave out spin–orbit coupling, which narrows the ground state's gap by 0.59 eV. Unless it is said below, a deep level stays put while those edges move, so its depth changes by that edge's shift.", "The level (+1/−1) takes more than one electron at once (negative U), and there the charge 0 lies 0.14 eV higher.", "At a charge of +1, it has 6 O at 2.33 to 2.49 Å, where Ca had 6 O at 2.27 to 2.41 Å. At a charge of −1, it has 6 O at 2.37 to 2.48 Å, where Ca had 6 O at 2.27 to 2.41 Å, and lies 0.4 Å off the site, and one Bi atom has moved 0.8 Å away from the defect's site.", "These energies put the crystal 54 meV per atom above its competing phases of other formulas, so it is taken as level with them, which narrows the chemical potentials' range or fixes them.", "At a charge of −1 the defect can capture a hole from the valence-band top, which frees 2.97 eV. The atoms then move, by 4.7 amu^½ Å in mass-weighted distance, and give 0.88 eV to phonons, so the emission peaks at 2.09 eV. Of that relaxation, 0.28 eV is the correction for the cell's size, mostly for the ions' polarisation beyond it. The motion and its forces are only those within the cell. By the forces that set off that motion, the phonons' mean energy is 43 meV, and so the Huang–Rhys factor is 21. That makes the band 0.46 eV wide at half its height in the cold, and 0.55 eV at 300 K. The two states' parabolas cross 1.2 eV up, which is the classical barrier to capture without light. Any error in HSE06's gap passes into these energies. This capture is at the level (0/−1), 2.97 eV above the valence-band top and 1.31 eV below the conduction-band bottom. That isn't among the levels above, since the state at a charge of 0 misses being stable by 0.14 eV where it comes nearest. In that state, with one unpaired electron and 67% of the atoms' spin on one Bi, it has 6 O at 2.41 Å, where Ca had 6 O at 2.27 to 2.41 Å. Stiff modes rule the phonons' mean energy, so the Huang–Rhys factor is a lower bound. The hole is taken from its band's edge, though by this method it first traps itself in this crystal, by 0.72 eV, which would lower the zero-phonon line by as much. In our tests in GaN, this method's emission peaks were 0.15 to 0.9 eV too low.", "O₂ is taken as no richer than at 1000 K and 1 bar, and all else is at 0 K. With the Fermi level less than 1.61 eV above the valence-band top its energy is below zero, so it would form until it had pushed the Fermi level back. No growth is in equilibrium with so unstable a crystal. Its own atoms' chemical potentials are on average 0.05 eV higher than those that are used, and one element's may be many times that, which would shift the formation energies, but not the levels.", "The remaining notes are on the crystal's structure and ground state.", "Without spin–orbit coupling, a wide gap in r²SCAN of an oxide of Bi is typically within about 10% of the measured edge of absorption."], "on_the_method": {"known_error": "Twenty donors' levels were 0.15 eV from measured ones on average, but the seven deeper than 0.1 eV were 0.4 off and the worst 1.4; formation energies were 0.5 eV off for Schottky and Frenkel pairs, nearly all in halides, and a like calculation of neutral oxygen vacancies was 0.8 eV off."}}, "run_times": {"this_property": ["Our DFT code, r²SCAN single point (10 atoms, 4×4×4 k-mesh): 7 s on 4 vCPUs (AMD EPYC).", "Our DFT code, HSE06 single point with band energies (10 atoms, 50 k-points, bands at 2 k-points): 36 s on 16 vCPUs (AMD EPYC).", "Our DFT code, r²SCAN single point with band energies (10 atoms, 5×5×5 k-mesh, bands at 4 k-points): 10 s on 4 vCPUs (AMD EPYC).", "Our DFT code, r²SCAN DFPT Γ-point phonons, permittivity and Born charges with their ground state (10 atoms, 4×4×4 k-mesh, further k-points of its own for the field's response): 26 s on 16 vCPUs (AMD EPYC).", "pydefect, finite-size charge corrections, 11 runs: 2 to 4 s each on 4 vCPUs (AMD EPYC), summing to 32 s.", "Its runs, timed or not, include those on the perfect crystal, and any on an element, but not those behind its hull of competing phases."]}}